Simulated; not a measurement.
{"formula": "CoNi2As4", "space_group": "C2/m", "property": "Bader charges", "method": {"name": "r²SCAN, with Bader's analysis of the density", "program": "our DFT code", "known_error": "In our tests on over 100 crystals, our DFT code's and VASP's mean charges of an element differed by 0.01 e in the median, and by about 0.3 e at most, in perchlorates, where our DFT code's match a calculation with all the electrons."}, "notes": ["A Bader charge is not an oxidation state: in a salt it's usually smaller, and in an alloy it also counts how the atoms share the space.", "Our own script averages the atoms' charges, and gives any maximum of the density on a bond between two like atoms of a non-metal or metalloid to those atoms.", "Electrons between the atoms, as in an electride, count as an atom's unless the density has a maximum there.", "The remaining notes are on the crystal's structure and ground state.", "r²SCAN puts the magnetic metals Cr, Fe and Co too low in energy beside many of their compounds, so one that has been made can seem unstable, most of all where that element is among its competing phases."], "values": {"mean_charges_e": {"Co": 0.13, "Ni": 0.1, "As": -0.08}, "mean_basin_volumes_Å3": {"Co": 10.7, "Ni": 11.3, "As": 17.6}}, "structure": {"cell": {"a": 11.139, "b": 3.566, "c": 6.004, "beta": 119.51}, "sites": [["Co", "2a", 0, 0, 0], ["Ni", "4i", 0.264, 0, 0.2841], ["As", "4i", 0.1078, 0, 0.4558], ["As", "4i", 0.3688, 0, 0.0236]], "relaxed_in": "r²SCAN", "starting_structure": "a calculated one from the Alexandria database"}, "ground_state": {"method": "r²SCAN", "program": "our DFT code", "energy_above_hull_meV_per_atom": 69, "magnetic_order": "none"}, "run_times": {"this_property": ["Our DFT code, r²SCAN single point with Bader charges (7 atoms, 960 k-points): 15 s on 16 vCPUs (AMD EPYC)."]}}